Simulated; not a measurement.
{"formula": "U2PtSi2", "space_group": "C2/m", "property": "orbital make-up of the electronic states", "method": {"name": "r²SCAN, with Löwdin's projections of the states", "program": "our DFT code", "known_error": "In our tests on 61 crystals, our DFT code and VASP agreed within 0.05 eV on a centre and 1 point on a share nine times in ten, but another choice of orbitals often changes a share by 10 to 60% of itself, and typically moves a centre by 0.1 eV, or by 0.3 for an early metal's d and 0.7 for a metal's p."}, "notes": ["Our DFT code projects the states on free atoms' orbitals, made orthogonal by Löwdin's method, and our own script averages over energy, so counts and shares are approximate.", "A shell's centre is the mean energy of the middle 80% of its filled states, over all its element's atoms, and its marks are the means around their 10% and 90% points. Its count includes its share of the bonds, so a formally empty shell has one too.", "Energies are from the Fermi level, and states are counted down to −12 eV, or −17 for U 6d and Si 3p. A shell may have gaps between its marks, so its centre is a mean and needn't be a level. Weight in a distant band can pull a mark far out, and the centre too.", "In reality the 5f states of U are much changed by spin–orbit coupling and by correlation, which are left out, so their figures are only a rough guide.", "Densities of states are of both spins, and are converged to about 5%, except beside narrow peaks and in dips. Those at the Fermi level are averaged over about 0.1 eV, so beside a steep edge they take in its tail.", "The rest of the states lies in shells that aren't named, such as most elements' outer s, or in no orbital, as between the atoms. Most metals' empty p shells aren't projected on, so their neighbours' counts and shares take in part of that weight.", "The d shell of U is wide enough to take in part of the neighbours' states, so its weight in the filled states and at the Fermi level can be too high.", "These states are calculated without spin–orbit coupling, which would split Pt 5d.", "The remaining notes are on the crystal's structure and ground state.", "A partly filled 5f shell has several states in r²SCAN, and a calculation can end in one that is up to 0.1 eV per atom above the lowest, with another gap and another ranking of the magnetic orders. In our tests, r²SCAN's volumes for metals with moments on uranium ran from 4% too small to 7% too large.", "DFT can miss strong correlation in the 5f bands of uranium, so the real states at the Fermi level may be quite different.", "r²SCAN can give a metal moments that are too large, or that the real one lacks, and can choose the wrong order."], "caution": "The crystal's structure or ground state is in some doubt; see the notes after the results.", "values": {"filled_shells": {"U 6d": {"electrons_per_atom": 2.8, "centre_eV": -3.02, "lower_mark_eV": -7.6, "upper_mark_eV": -0.7}, "U 5f": {"electrons_per_atom": 3.0, "centre_eV": -0.79, "lower_mark_eV": -2.6, "upper_mark_eV": -0.2}, "Pt 5d": {"electrons_per_atom": 8.8, "centre_eV": -4.53, "lower_mark_eV": -6.4, "upper_mark_eV": -2.3}, "Si 3p": {"electrons_per_atom": 2.6, "centre_eV": -3.3, "lower_mark_eV": -6.4, "upper_mark_eV": -0.8}}, "states_at_the_fermi_level_per_eV_per_atom": 0.82, "mean_states_per_eV_per_atom_in_ranges_from_the_fermi_level": {"−1.5 to 0 eV": 1.1, "−0.3 to 0 eV": 1.11, "0 to 0.3 eV": 0.65, "0 to 1.5 eV": 1.59}, "shares_at_the_fermi_level_percent": {"U 5f": 70, "U 6d": 13, "Si 3p": 9, "Pt 5d": 4, "the rest": 4}, "states_at_the_fermi_level_per_eV_per_atom_of_its_element": {"U 6d": 0.26, "U 5f": 1.43, "Pt 5d": 0.17, "Si 3p": 0.19}}, "structure": {"cell": {"a": 10.852, "b": 3.999, "c": 9.351, "beta": 110.41}, "sites": [["U", "4i", 0.0067, 0, 0.3663], ["U", "4i", 0.2085, 0, 0.0694], ["Pt", "4i", 0.2947, 0, 0.6815], ["Si", "4i", 0.326, 0, 0.4218], ["Si", "4i", 0.4896, 0, 0.1223]], "relaxed_in": "r²SCAN", "starting_structure": "a calculated one from the Alexandria database"}, "ground_state": {"method": "r²SCAN", "program": "our DFT code", "energy_above_hull_meV_per_atom": 91, "magnetic_order": "antiferromagnetic"}, "notes_on_the_results": {"notes": ["Within 1.5 eV of the Fermi level the density of states, per eV and atom and averaged over about 0.1 eV, is highest (2.27) at +1.25 eV. Within 1.5 eV of the Fermi level it is lowest (0.63) at +0.20 eV.", "The remaining notes are on the crystal's structure and ground state.", "The ground state's moments on uranium are the spins alone, without the orbital moments that spin–orbit coupling brings. The real moments on uranium, and their order, may be quite different, and in many such metals they vanish.", "In its magnetic order, a distortion strains the crystal by up to 0.3% and shifts atoms by up to 0.02 Å, which is averaged out in the structure that is given."]}, "run_times": {"this_property": ["Our DFT code, r²SCAN single point with density of states (20 atoms, 140 k-points, 936-point k-mesh for the density of states, spin-polarised): 5.9 min on 16 vCPUs (Intel Xeon)."]}}